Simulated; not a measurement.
{"formula": "TiTa4Nb5", "space_group": "P4/mmm", "property": "relaxed structure and formation energy", "method": {"name": "r²SCAN", "program": "dft", "known_error": "On alloys and other crystals with few anions or none in our tests, it missed measured formation enthalpies by 0.05 eV per atom and volumes by 1.5% on average. Its competing phases and elements may have used any of our builds. Put on one zero, their energies agreed within 0.13 meV per atom in nine of ten, but about one magnetic run in fifty ended in another state."}, "notes": ["A learned potential took the relaxation's first steps, and DFT finished it. No distortion of lower symmetry was looked for, except any that an order of spins or orbitals brings, so the crystal may be unstable against one.", "The values with spin–orbit coupling rest on a further run, with no atom moved and the spins started along c. All the others leave it out.", "The hull is built from a list of measured and predicted phases of these elements, in the same method. Most of those were relaxed by a learned potential and then loosely by DFT, which in a few left the potential's cell as it was.", "In our tests the cohesive energies of 22 transition metals missed by 0.4 eV per atom on average, and a compound carries its elements' errors in proportion.", "The states at the Fermi level are averaged over about 0.1 eV.", "A label such as Ta1 counts that element's sites, in the structure's order.", "The formation energy is relative to ω-Ti (lower in r²SCAN than its usual form), bcc Ta and bcc Nb.", "Our list of phases has no other structure of this formula, so none was compared.", "r²SCAN can give a metal moments that are too large, or that the real one lacks, and can choose the wrong order."], "values": {"formation_energy_eV_per_atom": 0.023, "energy_above_hull_meV_per_atom": 28, "cohesive_energy_eV_per_atom": 6.84, "band_gap_eV": 0.0, "states_at_fermi_level_per_eV_per_atom": 1.33, "unenhanced_sommerfeld_coefficient_mJ_per_K2_per_mol_of_atoms": 3.13, "density_g_per_cm3": 11.42, "volume_Å3_per_atom": 17.97, "magnetic_order": "antiferromagnetic", "kind_of_order_is_decided_in_this_method": true, "net_moment_μB_per_formula_unit": 0.0, "formation_energy_with_spin_orbit_eV_per_atom": 0.02, "band_gap_with_spin_orbit_eV": 0.0, "states_at_fermi_level_with_spin_orbit_per_eV_per_atom": 1.32, "dimensions_of_bonding": 3, "is_polar": false, "nearest_neighbours_Å": {"Ta–Nb": 2.84, "Ti–Nb": 2.86}, "neighbours": {"Ti": "8 Nb at 2.86 Å, 2 Ta at 3.26 Å and 4 Ti at 3.31 Å", "Ta1": "8 Nb (4 at 2.84 and 4 at 2.86 Å), 1 Ti at 3.26 Å and 5 Ta (1 at 3.30 and 4 at 3.31 Å)", "Ta2": "8 Nb (4 at 2.86 and 4 at 2.87 Å) and 6 Ta (1 at 3.28, 1 at 3.30 and 4 at 3.31 Å)", "Nb1": "8 Ta at 2.86 Å and 6 Nb (2 at 3.30 and 4 at 3.31 Å)", "Nb2": "4 Ta at 2.84 Å, 4 Ti at 2.86 Å and 6 Nb (1 at 3.25, 1 at 3.30 and 4 at 3.31 Å)", "Nb3": "8 Ta (4 at 2.86 and 4 at 2.87 Å) and 6 Nb (1 at 3.25, 1 at 3.30 and 4 at 3.31 Å)"}, "lowest_mixture_of_other_formulas": [{"formula": "Ta2Nb3", "space_group": "C2/m", "share_of_atoms": 0.833, "formation_energy_eV_per_atom": -0.005, "structure_is_by_analogy": true}, {"formula": "Ti", "share_of_atoms": 0.1}, {"formula": "Ta", "space_group": "P-42_1m", "share_of_atoms": 0.067, "formation_energy_eV_per_atom": -0.01, "lies_below_the_elements_reference": true, "structure_is_from": "the Materials Project"}], "energy_above_that_mixture_meV_per_atom": 28}, "structure": {"cell": {"a": 3.309, "c": 16.41}, "sites": [["Ti", "1a", 0, 0, 0], ["Ta", "2g", 0, 0, 0.1988], ["Ta", "2g", 0, 0, 0.4001], ["Nb", "1d", 0.5, 0.5, 0.5], ["Nb", "2h", 0.5, 0.5, 0.1005], ["Nb", "2h", 0.5, 0.5, 0.2987]], "relaxed_in": "r²SCAN", "before_relaxation": {"source": "a calculated one from the Alexandria database", "space_group": "P4/mmm", "cell": {"a": 3.319, "c": 16.433}, "sites": [["Ti", "1a", 0, 0, 0], ["Ta", "2g", 0, 0, 0.1976], ["Ta", "2g", 0, 0, 0.3996], ["Nb", "1d", 0.5, 0.5, 0.5], ["Nb", "2h", 0.5, 0.5, 0.099], ["Nb", "2h", 0.5, 0.5, 0.2983]]}}, "notes_on_the_results": {"notes": ["The relaxed crystal is itself among the listed phases, one from Alexandria."]}, "run_times": {"relaxation_and_ground_state": ["The learned potential PET-MAD, first guess at the structure, which DFT may not use (10 atoms): 14 s on 4 vCPUs (Intel Xeon).", "r²SCAN single point, 8 runs (10 atoms): from 8 s (256 k-points, light settings) to 49 s (484 k-points, spin-polarised) on 4 vCPUs (AMD EPYC), summing to 3.7 min.", "r²SCAN single point, 7 runs (spin-polarised): from 12 s (20 atoms, 128 k-points, light settings) to 57 s (40 atoms, 64 k-points, light settings) on 16 vCPUs (AMD EPYC), summing to 2.9 min.", "r²SCAN relaxation, 6 runs (spin-polarised, 4 steps): from 15 s (10 atoms, 256 k-points) to 40 s (20 atoms, 256 k-points) on 16 vCPUs (AMD EPYC), summing to 2.2 min.", "r²SCAN single point with band energies (20 atoms, 256 k-points, bands at 85 k-points, spin-polarised): 46 s on 16 vCPUs (AMD EPYC).", "r²SCAN single point with density of states (20 atoms, 50 k-points, 400-point k-mesh for the density of states, spin-polarised): 22 s on 16 vCPUs (AMD EPYC).", "r²SCAN+SOC single point with density of states (20 atoms, 50 k-points, 400-point k-mesh for the density of states): 79 s on 16 vCPUs (AMD EPYC).", "Together these used 2.3 vCPU-hours."]}}